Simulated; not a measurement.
{"film": "amorphous In–Ga oxide (In:Ga = 1:5)", "defect": "an oxygen vacancy", "method": "Plane-wave PAW DFT in VASP 6.6.1, with the potentials In_d, Ga_d_GW, Zn, O and H, at 450 eV, in a periodic amorphous cell of about 72 metal atoms, made self-consistent at the one k-point (¼, ¼, ¼). Each run begins with a rough one in PBEsol, which in a charged cell gives a BRMIX warning, as it starts from neutral atoms. Every run is a single point at a structure that r²SCAN relaxed in our DFT code, in a cell that a learned potential had quenched. A defect's structure is a minimum from a search about one site. It needn't be the lowest there, nor its charge the stable one. The cell has one defect for about 100 O, and a uniform background cancels any charge. Its O are matched to the perfect film's by the least movement, which also names any vacant site, and a distance from the defect is from the nearest of that site and its H. The O K edge is the absorption of X-rays by one O's 1s electron, in the dipole approximation, as the mean of three polarisations. The cell is made self-consistent, without spin, with a whole 1s electron or half of one taken from that O and from the cell, in the meta-GGA r²SCAN or LAK. With that density held, the empty levels are found at four special k-points. A line's energy is its level, plus the cost in total energy of the whole hole in the same functional, plus one constant for each method, which puts crystalline ZnO's highest peak at 537.6 eV, the median of seven published spectra, which span 1.1 eV. Lines are Gaussians, 1 eV wide at half height, and there are no vibrations or excitations of a second electron. Everything is for 528 to 548 eV. The edge is where the cross-section first reaches 0.25 Mb, the mean energy is weighted by it, and a peak is a maximum that stands out by 3% of the highest. An initial-state shift is the depth of r²SCAN's 1s level with no hole, less the mean in the perfect cell. For that, the levels of the half of the atoms that lie furthest from the defect are aligned with the perfect cell's. The O is the hydroxyl's, or at a vacancy the one within 4 Å whose level the vacancy changes most, up or down. It's compared with the O at the same site of the perfect film. A film's spectrum would be the mean over all its O. In, Ga and Zn count as bonded to O within 2.65, 2.35 and 2.5 Å, and to H within 2.45, 2.2 and 2.25, and H to O within 1.3.", "film's_making": "The film is modelled by 8 cubic, periodic and stoichiometric cells of 180 atoms, with no surface and no hydrogen of their own. A learned potential cooled each from a melt, at 10 K/ps from 1,900 to 700 K, at no pressure. r²SCAN relaxed the cells to zero pressure, though a cube keeps a shear stress of about 1 GPa, and aged them: it put a vacancy (neutral, and +2) or a proton at each O, or a hydride beside each metal atom, relaxed, undid that and relaxed again, and kept any form that was over 0.04 eV lower with no O–O or metal–metal bond. A wider search can still find lower ones. A sputtered or ALD film isn't made so, and its structure may differ.", "known_errors": "At three sites in r²SCAN with a whole hole, a 3×3×3 mesh in place of the four k-points changed the cross-section by 1% on average, and moved the edge and peaks by at most 0.1 eV, though a faint peak can come or go. No larger cell was tried, and no second code has repeated a spectrum.", "lab_check": "Six measured peaks of crystalline β-Ga₂O₃, In₂O₃ and Mg(OH)₂ were compared with our nearest ones. On the scale that we had fixed beforehand, from the highest peaks of ZnO and MgO, r²SCAN's with a whole hole were 1.0 eV off on average, or 30% of the peaks' spacing, which misses our bar of 15%. That matched different peaks of MgO, so after seeing the spectra we set the scale here on ZnO alone. On it the miss is 0.5 eV (15%) with a whole hole in either functional, which is no fresh test. Half a hole does as well on the oxides, but gives no separate first peak in the hydroxide. The heights weren't checked, and we found no measured spectrum of a film like these or of a defect.", "series": "O K edges: oxygen vacancies in amorphous In–Ga oxide (In:Ga = 1:5)", "cell": {"name": "cell 7, site 94", "atoms_with_no_defect": "In12 Ga60 O108", "side_Å": 12.94, "film's_density_g/cm³": 5.5}, "charge": "0", "metals_about_the_vacant_site_in_the_perfect_film": "Ga3", "atoms_within_4_Å_of_the_defect_or_described_below,_by_their_numbers_in_this_cell,_xyz_in_Å": "the vacant site: 0.00 0.00 0.00; Ga 37: -0.93 -1.02 -0.60; Ga 70: -0.75 1.69 0.65; Ga 16: 1.95 0.44 0.74; O 156: 0.89 1.58 1.73; O 158: 2.41 0.58 -1.06; O 163: 0.20 2.65 -0.71; O 133: 0.05 -2.63 -0.82; O 73: -1.85 0.72 2.00; O 94: -2.40 1.64 -0.39; O 129: 2.29 -1.01 1.89; O 177: -0.13 -0.93 -2.99; O 84: -2.05 -2.29 0.85; O 89: -2.85 -1.21 -1.34; In 11: 2.09 -0.87 -2.66; Ga 12: 1.65 -3.28 -0.04; O 87: 2.73 -2.19 -1.13; Ga 40: -0.48 0.76 -3.64; In 9: 1.77 2.68 -2.04; O 97: 0.82 -3.33 1.77; O 102: -1.21 3.38 1.54; Ga 47: -0.96 -3.23 2.08", "O": "atom 156", "is": "the most changed O within 4 Å", "neighbours_(and_how_many_O_each_metal_has)": "Ga at 1.85 Å (4 O), Ga at 1.85 Å (4 O), Ga at 1.97 Å (5 O)", "from_the_defect_Å": 2.5, "in_the_perfect_film": "Ga at 1.82 Å (4 O), Ga at 1.89 Å (5 O), Ga at 1.97 Å (6 O)", "moved_from_there_Å": 0.12, "initial-state_shift_in_r²SCAN_eV": 0.44, "of_which_the_change_from_the_perfect_film_eV": 0.56, "absorption_in_the_perfect_film": {"cross-section_in_Mb_at_every_0.5_eV_from_528_eV": {"r²SCAN, whole hole": "0.00 0.00 0.00 0.00 0.00 0.00 0.01 0.05 0.13 0.26 0.39 0.57 0.77 0.88 0.86 0.84 0.88 0.87 0.80 0.73 0.70 0.66 0.71 0.82 0.82 0.84 0.82 0.72 0.65 0.53 0.42 0.37 0.38 0.41 0.39 0.34 0.32 0.32 0.31 0.33 0.35", "r²SCAN, half a hole": "0.00 0.00 0.00 0.00 0.00 0.01 0.02 0.06 0.13 0.21 0.33 0.46 0.65 0.86 0.85 0.77 0.82 0.92 0.93 0.84 0.75 0.72 0.82 0.90 0.96 1.06 0.99 0.96 0.95 0.79 0.61 0.53 0.52 0.51 0.47 0.43 0.40 0.37 0.37 0.39 0.42", "LAK, whole hole": "0.00 0.00 0.00 0.00 0.00 0.00 0.02 0.07 0.16 0.28 0.40 0.59 0.79 0.87 0.83 0.79 0.84 0.84 0.76 0.70 0.67 0.64 0.69 0.78 0.77 0.78 0.76 0.69 0.64 0.55 0.44 0.38 0.38 0.40 0.38 0.33 0.31 0.31 0.31 0.33 0.34"}, "peaks_in_eV_(and_Mb)": {"r²SCAN, whole hole": "534.6 (0.89), 536.2 (0.89), 540.7 (0.85), 544.5 (0.41)", "r²SCAN, half a hole": "534.7 (0.89), 536.8 (0.95), 540.5 (1.06)", "LAK, whole hole": "534.5 (0.87), 536.3 (0.85), 539.6 (0.79), 544.5 (0.40)"}, "edge_eV": {"r²SCAN, whole hole": 532.45, "r²SCAN, half a hole": 532.68, "LAK, whole hole": 532.36}, "mean_energy_eV": {"r²SCAN, whole hole": 539.1, "r²SCAN, half a hole": 539.6, "LAK, whole hole": 539.07}}, "absorption_with_the_defect": {"cross-section_in_Mb_at_every_0.5_eV_from_528_eV": {"r²SCAN, whole hole": "0.00 0.00 0.00 0.00 0.00 0.00 0.00 0.03 0.11 0.28 0.65 1.05 1.01 0.77 0.74 0.73 0.71 0.74 0.74 0.67 0.63 0.64 0.69 0.73 0.69 0.69 0.80 0.78 0.64 0.56 0.48 0.42 0.40 0.41 0.41 0.37 0.34 0.34 0.34 0.34 0.32", "r²SCAN, half a hole": "0.00 0.00 0.00 0.00 0.00 0.00 0.02 0.06 0.12 0.27 0.55 0.82 0.89 0.94 0.94 0.78 0.73 0.78 0.84 0.80 0.72 0.71 0.77 0.79 0.76 0.87 0.97 0.90 0.85 0.82 0.70 0.59 0.53 0.50 0.47 0.44 0.42 0.41 0.40 0.38 0.37", "LAK, whole hole": "0.00 0.00 0.00 0.00 0.00 0.00 0.01 0.05 0.14 0.31 0.71 1.05 0.93 0.72 0.73 0.73 0.70 0.69 0.67 0.62 0.60 0.62 0.67 0.70 0.66 0.65 0.75 0.74 0.61 0.54 0.49 0.44 0.42 0.41 0.39 0.36 0.33 0.33 0.34 0.33 0.32"}, "peaks_in_eV_(and_Mb)": {"r²SCAN, whole hole": "533.7 (1.09), 536.7 (0.75), 539.5 (0.73), 541.2 (0.82)", "r²SCAN, half a hole": "534.8 (0.97), 537.0 (0.84), 541.0 (0.97)", "LAK, whole hole": "533.6 (1.06), 535.2 (0.74), 539.5 (0.70), 541.2 (0.78)"}, "edge_eV": {"r²SCAN, whole hole": 532.44, "r²SCAN, half a hole": 532.46, "LAK, whole hole": 532.37}, "mean_energy_eV": {"r²SCAN, whole hole": 539.03, "r²SCAN, half a hole": 539.4, "LAK, whole hole": 539.01}}, "change_from_the_perfect_film_eV": {"edge": {"r²SCAN, whole hole": 0.0, "r²SCAN, half a hole": -0.23, "LAK, whole hole": 0.01}, "mean energy": {"r²SCAN, whole hole": -0.07, "r²SCAN, half a hole": -0.21, "LAK, whole hole": -0.07}}, "run_times": ["r²SCAN ground state, with core levels and field gradients, in VASP, 2 runs (179 to 180 atoms): 568 to 697 s each on 16 vCPUs (Intel Xeon).", "r²SCAN single point with a core hole, and its absorption at that density, in VASP, 2 runs (179 to 180 atoms): 2,362 to 2,475 s each on 16 vCPUs (AMD EPYC, Intel Xeon).", "r²SCAN single point with half a core hole, and its absorption at that density, in VASP, 2 runs (179 to 180 atoms): 2,264 to 3,312 s each on 16 vCPUs (AMD EPYC).", "LAK single point with a core hole, and its absorption at that density, in VASP, 2 runs (179 to 180 atoms): 2,912 to 3,445 s each on 16 vCPUs (AMD EPYC, Intel Xeon).", "LAK ground state, with core levels and field gradients, in VASP, 2 runs (179 to 180 atoms): 754 to 922 s each on 16 vCPUs (AMD EPYC, Intel Xeon)."]}